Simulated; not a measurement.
{"formula": "Pu2Zn17", "space_group": "R-3m", "property": "Bader charges", "method": {"name": "r²SCAN, with Bader's analysis of the density", "program": "our DFT code", "known_error": "In our tests on over 100 crystals, our DFT code's and VASP's mean charges of an element differed by 0.01 e in the median, and by about 0.3 e at most, in perchlorates, where our DFT code's match a calculation with all the electrons."}, "notes": ["Sites are numbered by element in the order of the structure's list, and are given only where an element's atoms differ by 0.05 e or more.", "A Bader charge is not an oxidation state: in a salt it's usually smaller, and in an alloy it also counts how the atoms share the space.", "Our own script averages the atoms' charges, and gives any maximum of the density on a bond between two like atoms of a non-metal or metalloid to those atoms.", "Electrons between the atoms, as in an electride, count as an atom's unless the density has a maximum there.", "The values leave out spin–orbit coupling.", "The remaining notes are on the crystal's structure and ground state.", "A partly filled 5f shell has several states in r²SCAN, and a calculation can end in one that is up to 0.1 eV per atom above the lowest, with another gap and another ranking of the magnetic orders. In our tests, r²SCAN's volumes for metals with moments on plutonium ran from 6% too small to 10% too large.", "The ground state's moments on plutonium are the spins alone, without the orbital moments that spin–orbit coupling brings. The real moments on plutonium, and their order, may be quite different, and in many such metals they vanish.", "DFT can miss strong correlation in the 5f bands of plutonium, so the real states at the Fermi level may be quite different.", "r²SCAN can give a metal moments that are too large, or that the real one lacks, and can choose the wrong order."], "values": {"mean_charges_e": {"Pu": 1.26, "Zn": -0.15}, "charges_of_unlike_sites_e": {"Zn1": -0.1, "Zn2": -0.12, "Zn3": -0.15, "Zn4": -0.18}, "mean_basin_volumes_Å3": {"Pu": 22.0, "Zn": 15.0}}, "structure": {"cell": {"a": 8.901, "c": 13.045}, "sites": [["Pu", "6c", 0, 0, 0.337], ["Zn", "6c", 0, 0, 0.0998], ["Zn", "9d", 0.5, 0, 0.5], ["Zn", "18f", 0.2941, 0, 0], ["Zn", "18h", 0.1632, 0.8368, 0.4865]], "relaxed_in": "r²SCAN", "starting_structure": "a calculated one from the Materials Project"}, "ground_state": {"method": "r²SCAN", "program": "our DFT code", "energy_above_hull_meV_per_atom": 0, "magnetic_order": "antiferromagnetic"}, "run_times": {"this_property": ["Our DFT code, r²SCAN single point with Bader charges (38 atoms, 144 k-points, spin-polarised): 3.8 min on 16 vCPUs (AMD EPYC)."]}}